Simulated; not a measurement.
{"material": "amorphous Ta₇₁Ti₂₉ oxide", "nominal_atomic_percent": {"O": 70.19, "Ta": 21.16, "Ti": 8.64}, "how_its_cells_were_made": "The learned potential PET-MAD-S 1.6 cooled 6 melts of about 104 atoms (starting temperature 3900 to 4500 K) at 86 to 98 K/ps, with its pressure corrected to DFT's, to 45% of their starting temperature, and then to 300 K in a few ps. VASP, in r²SCAN+rVV10 without spin, then relaxed each glass's atoms and volume at 0 K. Springs kept the hot anions from pairing. So fast a quench leaves more disorder than a real glass has, and the composition may really crystallise or unmix.", "cell": "Number 4 of 6. One cell's values scatter about the glass's.", "atoms_in_the_cell": {"O": 73, "Ta": 22, "Ti": 9}, "structure": {"method": "A learned potential's quench, last relaxed in r²SCAN+rVV10 by our DFT code.", "cubic_cell_side_angstrom": 11.106, "positions_angstrom": {"O": [[2.14, 3.69, 0.63], [4.56, 1.21, 3.73], [4.94, 0.56, 0.74], [6.56, 8.34, 6.44], [0.96, 3.3, 5.7], [11.02, 2.27, 1.82], [7.64, 4.43, 9.86], [2.32, 10.8, 10.76], [11.11, 10.87, 8.63], [7.3, 0.27, 10.43], [3.21, 8.26, 6.5], [2.15, 9.51, 4.17], [8.54, 9.72, 1.88], [0.53, 8.49, 6.09], [3.03, 0.14, 5.5], [0.11, 4.2, 8.3], [0.13, 6.03, 5.89], [10.07, 6.26, 3.82], [0.35, 10.96, 5.93], [9.86, 3.29, 4.41], [4.73, 4.79, 1.37], [6.99, 2.14, 5.81], [3.7, 9.99, 2.42], [4.94, 10.23, 9.78], [9.45, 6.14, 9.19], [6.49, 5.71, 7.2], [0.92, 10.3, 2.02], [4.18, 7.18, 2.55], [5.44, 10.9, 6.87], [1.88, 1.83, 7.6], [7.96, 7.85, 3.88], [1.27, 1.19, 4.0], [9.55, 0.88, 3.72], [4.83, 4.15, 3.93], [2.53, 10.42, 7.73], [2.95, 6.04, 10.81], [10.29, 11.01, 0.5], [9.13, 7.35, 1.38], [7.13, 5.47, 3.97], [2.33, 6.9, 4.2], [10.3, 8.89, 3.55], [8.13, 11.0, 7.52], [7.12, 2.57, 3.31], [0.99, 7.75, 1.96], [5.91, 9.04, 0.94], [0.38, 5.87, 0.47], [0.86, 1.7, 10.34], [2.76, 5.14, 6.69], [3.8, 1.17, 8.95], [4.97, 2.76, 10.69], [9.77, 1.39, 6.6], [6.72, 7.14, 10.14], [2.57, 1.26, 1.91], [8.46, 1.91, 1.05], [9.08, 9.5, 5.63], [9.8, 8.76, 7.84], [6.81, 6.5, 1.71], [2.94, 8.48, 0.63], [9.09, 2.06, 9.27], [11.07, 8.6, 11.0], [4.41, 2.44, 6.17], [9.17, 4.39, 2.17], [5.05, 6.56, 4.91], [2.76, 3.81, 9.17], [6.45, 1.89, 8.51], [10.27, 3.78, 10.87], [8.69, 8.8, 10.35], [0.94, 7.38, 9.22], [8.74, 6.79, 6.15], [6.97, 10.47, 4.53], [4.95, 5.16, 9.48], [0.94, 4.63, 3.0], [8.66, 3.76, 7.45]], "Ta": [[1.02, 0.86, 0.99], [2.62, 8.33, 2.72], [1.69, 0.48, 9.11], [8.51, 6.08, 2.73], [3.34, 6.64, 5.7], [8.89, 2.43, 2.79], [8.01, 2.0, 7.37], [10.46, 9.25, 1.61], [10.13, 7.86, 9.36], [4.3, 9.96, 0.41], [1.74, 3.75, 7.62], [3.92, 0.83, 7.02], [1.57, 7.22, 11.02], [3.84, 4.26, 10.76], [5.53, 1.05, 10.0], [0.45, 4.11, 1.17], [7.43, 8.08, 0.45], [0.1, 4.63, 4.66], [9.44, 4.13, 9.24], [5.54, 2.53, 4.52], [5.33, 5.73, 2.84], [10.14, 7.69, 5.27]], "Ti": [[8.9, 0.91, 10.73], [7.0, 10.05, 6.3], [10.96, 1.47, 4.99], [1.92, 9.67, 6.07], [2.9, 0.29, 3.51], [10.02, 10.6, 7.1], [6.95, 6.68, 5.78], [8.38, 9.62, 3.76], [6.57, 5.64, 9.07]]}}, "density": {"method": "The volume that VASP's r²SCAN+rVV10 gave after the learned potential's quench.", "known_error": "It was 4% from the measured density (root mean square) in 45 oxide glasses and dense films.", "g_per_cm3": 6.76}, "thermal_conductivity": {"method": "Calculated by the harmonic theory of Allen and Feldman, in r²SCAN+rVV10 without spin, by our plane-wave PAW DFT code. That relaxed the cell's atoms again at its volume, to 0.003 eV/Å, and found its force constants by perturbation theory, at 500 eV and Γ. They were interpolated to 4×4×4 wavevectors, with the long-ranged forces of the Born charges. A mode's diffusivity sums its couplings to the others by the heat flux, and we gave that sum's delta function a Gaussian's standard deviation of 1.1 meV, which is four spacings of the lower half of the modes. The modes have Bose–Einstein statistics, and the structure is frozen at every temperature. Anharmonicity, the long free paths of sound waves, any electrons' heat and a film's interfaces are left out.", "known_error": "It usually reads low, and it failed its check on films. For about 55 bulk oxide glasses at room temperature, it gave a median 0.8 of the measured value, and 0.65 to 1.1 for eight in ten. About a quarter of those were measured as diffusivities, which we multiplied by our own heat capacities. For 19 oxide and nitride films the median was 0.8 too, but that range was 0.5 to 1.6, and it predicted the changes between one laboratory's films no better than assuming none. In–Zn and In–Ga–Zn oxides read 0.45 to 0.75, and no oxide of Hf or Zr could be checked. Other temperatures are nearly unchecked, and the cold values can be much lower still, as Si₃N₄'s was at 100 K.", "at_300_k_w_per_m_k": 0.713, "along_x_y_and_z_at_300_k_w_per_m_k": [0.731, 0.668, 0.739], "by_temperature_w_per_m_k": {"100 K": 0.352, "150 K": 0.488, "200 K": 0.587, "250 K": 0.659, "300 K": 0.713, "400 K": 0.784, "500 K": 0.825, "600 K": 0.851}}, "dielectric_response": {"method": "Perturbation theory in r²SCAN+rVV10 by our DFT code, on a shifted 2×2×2 mesh, with the ions' part from the harmonic modes at Γ. One soft mode can dominate that part in a cell.", "known_error": "These weren't themselves checked against measurements. In 356 oxide cells both constants were a median 2% above those of a method in VASP, whose static constant erred by about 25% against measured oxides. That one was 1.6 to 1.8 times too high for five of nine films with much La or Zr, and only 0.4 to 0.6 of the four highest measured constants, those of Nb₂O₅, SrTa₂O₆, LaLuO₃ and a bismuth borate.", "electronic_dielectric_constant": 4.61, "static_dielectric_constant": 20.4, "mean_born_charges_e": {"O": -2.54, "Ta": 6.31, "Ti": 5.14}}, "run_times": ["r²SCAN+rVV10 relaxation, perturbation theory with a field and Allen–Feldman sums in our DFT code (104 atoms): 650 s on 16 vCPUs (AMD EPYC)."]}